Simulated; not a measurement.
{"material": "amorphous Hf₀.₇Tm₀.₃O₁.₈₅ on InGaAs₂", "family": "amorphous insulators on silicon, germanium and other cubic channels", "design": {"channel": "InGaAs2", "host": "Hf", "guest": "Tm", "share": 0.3, "nitrogen": 0}, "what": "one cell of amorphous Hf₀.₇Tm₀.₃O₁.₈₅", "formula": "Hf24Tm10O63", "method": "Quenched from the melt with the learned potential PET-MAD, which also gave the vibrations, and relaxed with its cell in r²SCAN (our DFT code). The gap with vibrations is from one snapshot, so its difference from the gap at rest is noisy. A gap is at Γ. It passes over one filled level for every 20 anions, and up to as many empty ones that are spread over fewer than ten atoms. The optical permittivity is from r²SCAN in VASP.", "check_against_measurements": {"summary": "This method failed its check, against internal photoemission from one group on 12 channels and photoemission from seven groups on silicon. Between channels, a change in the insulator's conduction edge over the channel's valence edge was 0.68 eV off (root mean square), where 0.5 was allowed and predicting no change gives 0.70. A change of insulator was 0.69 eV off for electrons, against 0.64, and 0.87 for holes, against 0.92. Without silica, both were about twice as far off as predicting no change. Against internal photoemission, the conduction edges of insulators other than silica lay 0.5 eV too low on silicon, on average, and 0.5 eV too high on germanium. Barriers for holes were 0.7 eV too high on average, and Al₂O₃'s and HfO₂'s on silicon 0.9 to 2.3 eV too high. Nine of the alloy channels weren't compared, SiGe among them. The channel's gap, which the barrier for electrons subtracts, is unchecked, as are the density, the permittivity and the bonds.", "properties": {}}, "known_limit": "Where our DFT code holds a lanthanide's 4f shell in the core, it uses pslibrary's PAW files with an added f projector. That projector was set by agreement with VASP, so a repeat in VASP isn't wholly independent.", "caveats": ["The learned potential treated Tm as Lu. DFT has Tm with its 4f shell in the core, so the edges leave out any 4f levels.", "By our own rule, a cell is partly crystallised if its cations' strongest Bragg peak is over half a perfect crystal's. Glassy ones have 0.15 to 0.4 of it, and some lie between.", "The hybrid's gaps of these glasses can miss those of real films by about 2 eV either way. Silica's is 9.9 eV against a measured 8.9 (Afanas'ev and Stesmans, 2000)."], "quench_ps": 13.8, "partly_crystallised": false, "density_g_cm3": 9.09, "optical_permittivity_zz": 4.075, "gap_ev": {"r2scan": 4.718, "hse06": 5.811, "dielectric_dependent_pbe0": 6.522, "dielectric_dependent_pbe0_with_vibrations": 6.052}, "cations": {"Hf": {"anions_around": 6.208, "median_bond_angstrom": 2.095}, "Tm": {"anions_around": 7.0, "median_bond_angstrom": 2.243}}, "largest_force_left_ev_angstrom": 0.04, "structure_from_learned_potential": {"lattice_angstrom": [[10.867, 0.0, 0.0], [0.0, 10.867, 0.0], [0.0, 0.0, 10.867]], "sites_fractional": [["O", 0.9632, 0.7173, 0.4486], ["Hf", 0.3822, 0.9785, 0.973], ["Hf", 0.1532, 0.3369, 0.477], ["Hf", 0.2969, 0.1613, 0.2439], ["O", 0.2914, 0.1132, 0.8592], ["O", 0.7175, 0.5665, 0.8378], ["O", 0.8027, 0.0927, 0.7703], ["Hf", 0.8169, 0.1066, 0.1505], ["O", 0.7753, 0.1589, 0.5005], ["Tm", 0.7758, 0.4109, 0.9443], ["O", 0.898, 0.3305, 0.7946], ["O", 0.9276, 0.9578, 0.4895], ["Hf", 0.4892, 0.9122, 0.7028], ["O", 0.1093, 0.2462, 0.8278], ["O", 0.7706, 0.5745, 0.3615], ["O", 0.9307, 0.0084, 0.2709], ["O", 0.1597, 0.9902, 0.5334], ["Tm", 0.5318, 0.3948, 0.1296], ["O", 0.6491, 0.8472, 0.745], ["O", 0.6433, 0.2833, 0.7539], ["O", 0.451, 0.5426, 0.0227], ["Hf", 0.3076, 0.6366, 0.6004], ["O", 0.2557, 0.2679, 0.6138], ["Hf", 0.3372, 0.527, 0.879], ["O", 0.3555, 0.2958, 0.1184], ["Tm", 0.5962, 0.6948, 0.4155], ["Hf", 0.5698, 0.9333, 0.1943], ["O", 0.1717, 0.4368, 0.9611], ["O", 0.9994, 0.4525, 0.4395], ["Tm", 0.4455, 0.216, 0.7085], ["O", 0.719, 0.8444, 0.4516], ["O", 0.3787, 0.3444, 0.8504], ["O", 0.9468, 0.5278, 0.9275], ["O", 0.9521, 0.0159, 0.0453], ["Tm", 0.0757, 0.6229, 0.0568], ["Hf", 0.1627, 0.823, 0.8554], ["O", 0.2088, 0.5097, 0.7189], ["O", 0.7368, 0.4491, 0.1311], ["O", 0.6787, 0.0283, 0.0494], ["Hf", 0.0556, 0.8376, 0.5681], ["O", 0.4265, 0.0617, 0.1354], ["O", 0.2106, 0.9066, 0.0213], ["O", 0.4327, 0.6041, 0.744], ["Hf", 0.8592, 0.8385, 0.3305], ["Hf", 0.25, 0.2619, 0.969], ["Hf", 0.1858, 0.1091, 0.6839], ["Hf", 0.8683, 0.6752, 0.81], ["O", 0.3002, 0.3168, 0.3571], ["O", 0.2082, 0.763, 0.4568], ["Hf", 0.0586, 0.4335, 0.8052], ["O", 0.0178, 0.7882, 0.2101], ["O", 0.4644, 0.8247, 0.3114], ["O", 0.5117, 0.3044, 0.5427], ["O", 0.6088, 0.2915, 0.9867], ["O", 0.4936, 0.5509, 0.2786], ["Tm", 0.605, 0.5121, 0.6814], ["Hf", 0.8527, 0.4372, 0.2664], ["O", 0.8339, 0.2165, 0.0002], ["O", 0.2499, 0.5126, 0.4663], ["O", 0.0106, 0.2157, 0.5817], ["O", 0.6716, 0.0717, 0.2831], ["O", 0.2249, 0.6357, 0.1915], ["O", 0.9079, 0.8074, 0.6842], ["Hf", 0.3221, 0.9288, 0.4476], ["Tm", 0.4036, 0.6809, 0.1541], ["Hf", 0.8603, 0.5675, 0.5295], ["O", 0.4811, 0.5645, 0.5231], ["O", 0.1115, 0.1995, 0.3584], ["O", 0.0781, 0.9822, 0.7749], ["O", 0.1739, 0.7501, 0.6861], ["O", 0.8668, 0.2459, 0.2775], ["O", 0.4209, 0.0802, 0.3829], ["O", 0.9961, 0.5178, 0.202], ["O", 0.4213, 0.8049, 0.5619], ["O", 0.3537, 0.042, 0.6318], ["O", 0.5147, 0.0569, 0.8444], ["Hf", 0.5877, 0.1576, 0.4302], ["Hf", 0.9489, 0.1337, 0.4197], ["Hf", 0.8012, 0.2591, 0.6572], ["Tm", 0.7633, 0.9394, 0.6195], ["O", 0.7095, 0.6469, 0.5933], ["O", 0.1711, 0.1421, 0.1005], ["O", 0.3516, 0.8663, 0.824], ["O", 0.7631, 0.4147, 0.5732], ["O", 0.4803, 0.841, 0.0553], ["O", 0.7195, 0.821, 0.2144], ["Hf", 0.6658, 0.1427, 0.9043], ["Hf", 0.0911, 0.953, 0.1556], ["O", 0.2225, 0.9794, 0.2867], ["Hf", 0.4418, 0.4222, 0.4084], ["O", 0.231, 0.6702, 0.9371], ["Tm", 0.1147, 0.6202, 0.3448], ["Tm", 0.9652, 0.1192, 0.8813], ["O", 0.996, 0.7596, 0.9211], ["O", 0.5829, 0.0446, 0.5901], ["O", 0.5577, 0.3078, 0.3125], ["O", 0.9582, 0.5633, 0.6931]]}, "structure_after_r2scan": {"lattice_angstrom": [[10.641, 0.192, 0.028], [0.192, 10.822, 0.104], [0.028, 0.104, 11.079]], "sites_fractional": [["O", 0.9661, 0.7146, 0.4441], ["Hf", 0.3806, 0.9699, 0.9666], ["Hf", 0.1578, 0.333, 0.4772], ["Hf", 0.2895, 0.1629, 0.2416], ["O", 0.293, 0.1125, 0.8622], ["O", 0.7055, 0.5669, 0.8344], ["O", 0.8085, 0.0949, 0.7746], ["Hf", 0.8152, 0.1123, 0.1514], ["O", 0.7753, 0.1536, 0.5057], ["Tm", 0.7728, 0.4179, 0.9469], ["O", 0.8948, 0.3344, 0.7944], ["O", 0.9342, 0.9596, 0.4795], ["Hf", 0.4961, 0.9049, 0.7047], ["O", 0.1119, 0.2537, 0.828], ["O", 0.7633, 0.5761, 0.3708], ["O", 0.9338, 0.0132, 0.2687], ["O", 0.1698, 0.9874, 0.5348], ["Tm", 0.5272, 0.3919, 0.1334], ["O", 0.6768, 0.8401, 0.7521], ["O", 0.6428, 0.2854, 0.7526], ["O", 0.4493, 0.5429, 0.0236], ["Hf", 0.3078, 0.6297, 0.6047], ["O", 0.258, 0.2657, 0.6159], ["Hf", 0.3369, 0.5272, 0.8815], ["O", 0.3506, 0.2946, 0.1204], ["Tm", 0.5954, 0.7014, 0.4231], ["Hf", 0.5675, 0.9382, 0.192], ["O", 0.1747, 0.4388, 0.9606], ["O", 0.0035, 0.4517, 0.4412], ["Tm", 0.4469, 0.212, 0.7091], ["O", 0.7219, 0.8471, 0.4562], ["O", 0.3813, 0.3431, 0.8509], ["O", 0.9438, 0.5156, 0.9419], ["O", 0.9469, 0.0147, 0.0462], ["Tm", 0.063, 0.6239, 0.0555], ["Hf", 0.145, 0.8201, 0.8509], ["O", 0.2072, 0.5142, 0.7205], ["O", 0.7302, 0.4512, 0.1337], ["O", 0.6774, 0.0337, 0.0548], ["Hf", 0.0641, 0.8352, 0.5561], ["O", 0.417, 0.0565, 0.1295], ["O", 0.2045, 0.9026, 0.0128], ["O", 0.4334, 0.6007, 0.7442], ["Hf", 0.8595, 0.8421, 0.3291], ["Hf", 0.2525, 0.2626, 0.9673], ["Hf", 0.1871, 0.1065, 0.6842], ["Hf", 0.8257, 0.704, 0.7887], ["O", 0.3027, 0.3174, 0.3542], ["O", 0.217, 0.755, 0.4537], ["Hf", 0.0514, 0.4424, 0.8102], ["O", 0.0162, 0.7889, 0.2082], ["O", 0.4615, 0.8257, 0.3108], ["O", 0.5122, 0.2991, 0.541], ["O", 0.6027, 0.2933, 0.987], ["O", 0.4896, 0.5495, 0.2795], ["Tm", 0.6066, 0.5017, 0.6806], ["Hf", 0.8436, 0.4431, 0.2692], ["O", 0.8317, 0.2214, 0.0022], ["O", 0.2534, 0.5062, 0.4714], ["O", 0.0096, 0.2129, 0.5785], ["O", 0.6738, 0.0682, 0.2854], ["O", 0.2224, 0.6326, 0.1843], ["O", 0.9176, 0.8163, 0.6703], ["Hf", 0.3298, 0.9205, 0.4368], ["Tm", 0.4043, 0.6813, 0.153], ["Hf", 0.8669, 0.5661, 0.5331], ["O", 0.4853, 0.5612, 0.5243], ["O", 0.1169, 0.1974, 0.3584], ["O", 0.0778, 0.9908, 0.7806], ["O", 0.1806, 0.7571, 0.6839], ["O", 0.8637, 0.2503, 0.2799], ["O", 0.4215, 0.077, 0.3804], ["O", 0.9895, 0.5232, 0.2084], ["O", 0.4369, 0.8051, 0.5601], ["O", 0.3599, 0.039, 0.6471], ["O", 0.5234, 0.0488, 0.8451], ["Hf", 0.5877, 0.1549, 0.4319], ["Hf", 0.9503, 0.1364, 0.4145], ["Hf", 0.8088, 0.2575, 0.6586], ["Tm", 0.7739, 0.9533, 0.6117], ["O", 0.7147, 0.6488, 0.6052], ["O", 0.1622, 0.144, 0.0997], ["O", 0.3596, 0.8594, 0.8237], ["O", 0.7683, 0.4129, 0.5708], ["O", 0.4897, 0.8387, 0.0571], ["O", 0.7181, 0.8178, 0.2203], ["Hf", 0.6661, 0.1457, 0.9058], ["Hf", 0.0921, 0.9524, 0.1525], ["O", 0.2222, 0.9737, 0.2842], ["Hf", 0.4428, 0.4234, 0.4097], ["O", 0.221, 0.67, 0.9337], ["Tm", 0.1182, 0.6147, 0.3401], ["Tm", 0.9709, 0.1277, 0.8888], ["O", 0.9757, 0.7567, 0.9042], ["O", 0.5842, 0.041, 0.5939], ["O", 0.5626, 0.3055, 0.3147], ["O", 0.946, 0.571, 0.6993]]}, "run_times": ["r²SCAN and HSE06 on the channel's crystal in our DFT code (8 atoms): 279 s on 16 vCPUs (AMD EPYC).", "melt, quench and vibrations of the glass with PET-MAD, 6 runs (97 atoms): 1,733 to 1,949 s each on 4 vCPUs (AMD EPYC).", "r²SCAN relaxation of the glass in our DFT code, 6 runs (97 atoms): 218 to 363 s each on 16 vCPUs (Intel Xeon).", "levels of the glass in our DFT code, once with HSE06 and twice with dielectric-dependent PBE0, 6 runs (97 atoms): 447 to 944 s each on 16 vCPUs (AMD EPYC, Intel Xeon).", "melt and quench of the insulator on the channel with PET-MAD, 10 runs (234 atoms): 416 to 1,401 s each on 16 vCPUs (AMD EPYC, Intel Xeon).", "r²SCAN relaxation of the stack in our DFT code, 10 runs (234 atoms): 412 to 1,398 s each on 16 vCPUs (Intel Xeon)."]}